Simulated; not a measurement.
{"formula": "Ca2CoPoO6", "space_group": "P2_1/c", "property": "refractive index and optical absorption", "method": {"name": "r²SCAN+U by independent particles, moved to HSE06's gap, without excitons, local fields, phonons or spin–orbit coupling", "program": "dft", "known_error": "We have no test on magnets, and in our tests on 54 other crystals with direct gaps over 1.2 eV, it missed the refractive index measured below the gap by 3% on average."}, "notes": ["In a magnet one shift for all transitions is crude, and those within an ion's own shell, which colour many such crystals, are missing. If p, d or f levels of Po form a band edge, spin–orbit coupling mixes them, which can brighten a weak or forbidden transition, though not one that parity forbids.", "The onsets share the error of HSE06's gap. In our tests on 44 magnetic insulators of 3d metals, HSE06 missed the measured gap, mostly an edge of absorption, by 0.7 eV on average, and was usually too wide.", "The remaining notes are on the crystal's structure and ground state.", "Nearly all the compounds of Po from which the hull is built are copies of like elements' compounds, so a missing competing phase is likelier than usual.", "In our tests on oxides, the gap in r²SCAN with a U missed measured ones by 0.5 eV on average, and was about as often too wide as too narrow.", "r²SCAN+U can choose the wrong magnetic order, or give one to a crystal that really has none."], "caution": "Some of these results are doubtful; see the notes after them.", "structure": {"cell": {"a": 5.52, "b": 5.726, "c": 9.573, "beta": 124.44}, "sites": [["Ca", "4e", 0.231, 0.0574, 0.7482], ["Co", "2a", 0, 0, 0], ["Po", "2d", 0.5, 0, 0.5], ["O", "4e", 0.1457, 0.1966, 0.4472], ["O", "4e", 0.2475, 0.7045, 0.4415], ["O", "4e", 0.3591, 0.0415, 0.2514]], "relaxed_in": "r²SCAN+U (U = 2.3 eV on Co)", "starting_structure": "a guess, made by putting other elements into another crystal's structure, with its cell estimated from like compounds, by learned potentials and a fit to DFT's volumes"}, "values": {"refractive_index_at_long_wavelengths": 2.31, "electronic_permittivity": 5.35, "refractive_index_at_589_nm": 2.7, "refractive_index_at_589_nm_by_polarisation": {"at 7° from a": 2.66, "at 13° from b": 2.7, "at 43° from c": 2.73}, "birefringence_at_long_wavelengths": 0.024, "birefringence_at_589_nm": 0.073, "abbe_number": null, "onset_of_direct_absorption_at_1_per_μm_eV": 1.81, "onset_above_band_gap_eV": 0.3, "onset_of_direct_absorption_at_10_per_μm_eV": 2.46, "direct_absorption_at_589_nm_per_μm": 3.3, "efficiency_of_an_ideal_solar_cell_0.5_μm_thick_by_direct_absorption_percent": 22.8}, "ground_state": {"method": "r²SCAN+U", "program": "dft", "energy_above_hull_meV_per_atom": 54, "magnetic_order": "antiferromagnetic"}, "notes_on_the_results": {"notes": ["Every transition is moved up by 0.59 eV, which makes the least direct gap 1.51 eV, as in HSE06. That is also its band gap.", "The transition across r²SCAN+U's least direct gap is forbidden or nearly so: its Kane energy 2|p|²/m is under 0.01 eV. The first transition at that point whose mean Kane energy is 1 eV or more lies 1.27 eV higher.", "The polarisations' onsets lie close together: their spread, from where one reaches 1 per μm to where all do, is 0.07 eV.", "Up to 9 eV, the mean ε₂, smoothed by 0.1 eV, has peaks of 6.1 at 3.0 eV, 1.5 at 5.2 eV and 6.5 at 8.1 eV.", "Light of 589 nm lies above the direct gap, so the index there is the real part of a complex one, which we haven't tested and which can change fast with the wavelength. The mean index rises by 0.3177 from 656 to 486 nm, for an Abbe number of 5.3, which doesn't count, since the crystal absorbs at or near those wavelengths.", "Sunlight (AM1.5G) offers 28.7 mA/cm² above the band gap of 1.51 eV, of which a film 500 nm thick on a mirror, with no reflection at its front, absorbs 20.6. With only the radiative loss of a perfect absorber with that gap, a film's efficiency would be 22.8%.", "The remaining notes are on the crystal's structure and ground state.", "The ground state's band edges weren't searched for again with spin–orbit coupling, so its gap with that may be too wide."]}, "run_times": {"this_property": ["HSE06 single point (40 atoms, 16 k-points, spin-polarised): 3.3 min on 32 vCPUs (Intel Xeon).", "r²SCAN+U single point with independent-particle optics, 2 runs (40 atoms, 96 k-points, spin-polarised): 6.7 min (1 k-point for the optics, 110 empty bands) and 2.7 h (171 empty bands, k·p interpolation between the k-points) on 16 vCPUs (Intel Xeon).", "Together these used 47 vCPU-hours."]}}